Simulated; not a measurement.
{"formula": "Ca10(AsO4)6S", "space_group": "P-3", "property": "relaxed structure and formation energy", "method": {"name": "r²SCAN", "program": "dft", "known_error": "On oxides and halides in our tests, it missed measured formation enthalpies by 0.07 eV per atom and volumes by 1% on average. Its competing phases and elements may have used any of our builds. Put on one zero, their energies agreed within 0.13 meV per atom in nine of ten, but about one magnetic run in fifty ended in another state."}, "notes": ["A learned potential took the relaxation's first steps, and DFT finished it. No distortion of lower symmetry was looked for, except any that an order of spins or orbitals brings, so the crystal may be unstable against one.", "The hull is built from a list of measured and predicted phases of these elements, in the same method. Most of those were relaxed by a learned potential and then loosely by DFT, which in a few left the potential's cell as it was.", "A label such as Ca1 counts that element's sites, in the structure's order.", "Our list of phases has no other structure of this formula, so none was compared.", "The gap in r²SCAN is typically 20 to 30% too narrow, by our tests."], "values": {"formation_energy_eV_per_atom": -2.51, "energy_above_hull_meV_per_atom": 0, "cohesive_energy_eV_per_atom": 5.17, "band_gap_eV": 3.62, "gap_is_direct": false, "least_direct_gap_eV": 3.63, "density_g_per_cm3": 3.69, "volume_Å3_per_atom": 13.91, "magnetic_order": "none", "dimensions_of_bonding": 3, "is_polar": false, "nearest_neighbours_Å": {"As–O": 1.68, "Ca–O": 2.32, "Ca–S": 3.0}, "neighbours": {"Ca1": "9 O (3 at 2.41, 3 at 2.46 and 3 at 2.87 Å)", "Ca2": "6 O (3 at 2.32 and 3 at 2.35 Å)", "Ca3": "7 O (5 at 2.34 to 2.60 and 2 at 3.04 to 3.05 Å) and 1 S at 3.00 Å", "As": "4 O (1 at 1.68, 2 at 1.69 and 1 at 1.70 Å) [AsO₄ tetrahedron, angles 104 to 114°]", "O1, O2 and O3": "1 As at 1.68 to 1.70 Å and 3 Ca (2 at 2.34 to 2.46 and 1 at 2.87 to 3.05 Å)", "O4": "1 As at 1.69 Å and 3 Ca (1 at 2.32, 1 at 2.41 and 1 at 2.60 Å)", "S": "6 Ca at 3.00 Å"}, "shortest_distances_of_other_pairs_Å": {"Ca–As": 3.29, "Ca–Ca": 3.37}, "lowest_mixture_of_other_formulas": [{"formula": "Ca3(AsO4)2", "space_group": "R3", "share_of_atoms": 0.951, "formation_energy_eV_per_atom": -2.496, "structure_is_from": "the Materials Project"}, {"formula": "CaS", "space_group": "Fm-3m", "share_of_atoms": 0.049, "formation_energy_eV_per_atom": -2.461, "structure_is_from": "the Materials Project"}], "energy_above_that_mixture_meV_per_atom": -16}, "structure": {"cell": {"a": 9.72, "c": 6.968}, "sites": [["Ca", "2d", "1/3", "2/3", 0.0007], ["Ca", "2d", "1/3", "2/3", 0.5165], ["Ca", "6g", 0.017, 0.2576, 0.7466], ["As", "6g", 0.0246, 0.3986, 0.2511], ["O", "6g", 0.0695, 0.2911, 0.4031], ["O", "6g", 0.1019, 0.3989, 0.0352], ["O", "6g", 0.1154, 0.5936, 0.3126], ["O", "6g", 0.1751, 0.689, 0.7493], ["S", "1a", 0, 0, 0]], "relaxed_in": "r²SCAN", "before_relaxation": {"source": "a guess, made by putting other elements into another crystal's structure, and relaxing or resizing it with learned potentials", "space_group": "P-3", "cell": {"a": 9.851, "c": 6.922}, "sites": [["Ca", "2d", "1/3", "2/3", 0.0049], ["Ca", "2d", "1/3", "2/3", 0.5177], ["Ca", "6g", 0.0051, 0.2538, 0.7522], ["As", "6g", 0.0258, 0.4017, 0.2532], ["O", "6g", 0.0724, 0.3016, 0.4137], ["O", "6g", 0.1041, 0.3938, 0.0397], ["O", "6g", 0.1201, 0.5966, 0.305], ["O", "6g", 0.1704, 0.6802, 0.7515], ["S", "1a", 0, 0, 0]]}}, "notes_on_the_results": {"notes": ["Through its 9 O, Ca1 shares faces with 2 Ca, edges with 6 Ca and 3 As, and corners with 3 As. Through its 6 O, Ca2 shares faces with 2 Ca, and corners with 6 Ca (Ca–O–Ca 107 to 127°) and 6 As. Through its 7 O and 1 S, Ca3 shares edges with 8 Ca and 2 As, and corners with 3 Ca and 3 As. Through its 4 O, As shares edges with 3 Ca, and corners with 6 Ca.", "The formation energy is relative to fcc Ca, black As (not its usual form), O₂ molecules and orthorhombic S₈.", "The relaxed crystal is itself among the listed phases, one built by analogy with a form of Ca₁₀P₆O₂₄S.", "No moments survive from a start with parallel spins.", "The band gap is indirect, from A to Γ. The least direct gap lies at Γ."]}, "run_times": {"relaxation_and_ground_state": ["The learned potential PET-MAD, first guess at the structure, which DFT may not use (41 atoms): 22 s on 4 vCPUs (AMD EPYC).", "r²SCAN single point, 2 runs (41 atoms): 16 s (72 k-points) and 19 s (24 k-points, spin-polarised) on 16 vCPUs (AMD EPYC).", "r²SCAN relaxation (41 atoms, 24 k-points, 4 steps): 12 s on 16 vCPUs (AMD EPYC).", "r²SCAN single point with band energies, 2 runs (41 atoms, 24 k-points): 11 s (bands at 20 k-points) and 11 s (bands at 7 k-points) on 16 vCPUs (AMD EPYC).", "Together these used 20 vCPU-minutes."]}}